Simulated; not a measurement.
{"step": "Mo(N(CH3)2)(NH2)* → Mo(NH2)* + N(CH3)2*", "face": "β-Mo₂N(001)", "about": "Part of a network of reactions for the thermal atomic layer deposition of Mo2N on itself. The slab was cut from the crystal at rev-vdW-DF2's lattice (a = 4.244, c = 7.987 Å), and is 10.3 Å thick, with its lowest 67% of atoms held and Mo and N outermost. In rev-vdW-DF2 it had the lowest surface energy of 12 endings with the film's own formula, of 8 low-index faces that aren't polar, each in its smallest cell. In rev-vdW-DF2's tests of this slab with Cl, CO and an adatom, a finer k-mesh than the energies' moved an energy of adsorption by up to 0.03 eV (1.3%), a wider cell (where the site was the same) by 0.01 eV (0.4%), and more held layers by 0.01 eV (0.6%), where the percentages are of those energies' mean size. In rev-vdW-DF2 3.5% of the bulk crystal's phonon modes are imaginary, down to 125i cm⁻¹, so it may distort, though this slab didn't. By that functional's static energies this ending would take up more N wherever the film is stable, so a lone fragment here binds to a face that would probably be partly covered. Vibrations are taken on a rigid slab, so by the reduced mass the stretch of a bond to one of its N, other than H's, can be a quarter or more too low. The film is taken to be this form of the crystal, though it may grow in another, or be amorphous.", "method": "Plane-wave PAW DFT in our DFT code. rev-vdW-DF2 made the structures and vibrations, from starts that learned potentials proposed, and r²SCAN+rVV10, optB88-vdW and RPBE are single points on those structures. optB88-vdW is close kin to rev-vdW-DF2, so their agreement shows little, and RPBE has no dispersion, so it binds large fragments too weakly. A star marks what is adsorbed. Each fragment is alone in its cell on a clean face, where a film that grows is crowded and rough. Energies are electronic, with no zero-point energy unless they say so. The slab is Mo72N36, with its lowest 72 atoms held, in a cell of 1.08 nm² by 27.5 Å, with a dipole correction. Its k-mesh is 2×2 shifted for structures and 3×3 shifted for energies, which are extrapolated from a Gaussian smearing of 0.2 eV. Each energy had a search for lower electronic states. rev-vdW-DF2's also tested for a magnet, and the other methods have spin only where it found one. Wavenumbers are with the slab held still, so by the reduced mass the stretch of a bond to one of its atoms is too low, by up to about half where that atom is much the lighter. Reactants and products are each at their lowest found, and apart, from runs that aren't among those timed here. Atoms count as bonded within 1.22 times the sum of their covalent radii plus 0.1 Å, and hollows of different stacking aren't told apart.", "search": "The learned potential PET-MAD began 18 scans and 40 guesses with the bonds half made, and refined the lowest, which it also tried at 24 other places. Another learned potential climbed from 32 copies of the lowest tops. DFT tried 4 of the lowest paths, and a lower one may exist. Moves between sites and conformers are taken to be faster than the step. One calculator jumped between all these structures, which is the likely cause of any warning on its trajectory's energy.", "known_errors": ["Against 15 barriers of small molecules on Ru, Rh, Ir and NiAl, derived from measurements (three are those of functionals that match molecular beams, one of them RPBE), the mean absolute error was 0.41 eV (46% of the mean size) in rev-vdW-DF2, 0.50 (55%) in r²SCAN+rVV10, 0.35 (39%) in optB88-vdW and 0.16 (18%) in RPBE. On average rev-vdW-DF2 put the 7 from the gas 0.56 eV (77%) too low, the 5 splittings on the surface 0.29 eV (31%) too low and the 3 recombinations 0.28 eV (22%) too high. In rev-vdW-DF2, 29 differences between them of over 0.2 eV (0.87 on average) were 58% off, and 86% had the right sign. So rev-vdW-DF2 missed our pass mark (0.2 eV and 25%, with differences under 50% off and 85% right in sign). RPBE met it. Trends between faces are barely tested. No measured case had a halogen, a precursor or a large ligand, or was on Mo or a silicide.", "In all 26 whole reactions that were checked against tabulated enthalpies (of metal halides, carbonyls and RuO₄), all four methods put the way from the gaseous precursor to the film too far uphill, by a mean 1.6 to 1.9 eV a molecule (47% to 57% of the mean size). Their spread doesn't show this error, and how it's shared among the steps is unknown.", "A random 162 steps were searched again on PET-MAD alone, about three times as hard and from another seed. In rev-vdW-DF2 its top was over 0.1 eV lower (about 14% of a typical barrier) in 24, and that much higher in 11. Only 10 of the lower ones were converged saddles that lead to the products, and those were at most 0.5 eV lower.", "As a test of the program alone, VASP made r²SCAN+rVV10 single points on the same structures for 1099 steps of smaller fragments without spin. Its barriers differed from our DFT code's by a mean 0.004 eV (0.6% of their mean size), and by at most 0.03."], "outcome": "The top is a saddle that was converged on DFT's forces, with a negative curvature along its mode. DFT relaxations from its two sides gave the structures before and after it. Those could stop at 0.05 eV/Å, so either may be a shelf and no true minimum.", "top_above_the_reactants_eV": {"rev-vdW-DF2": 1.22, "r²SCAN+rVV10": 1.25, "optB88-vdW": 1.28, "RPBE": 1.37, "range": "0.15 eV, 12% of their mean size (0.06 eV without RPBE)"}, "reaction_energy_eV": {"rev-vdW-DF2": 0.99, "r²SCAN+rVV10": 0.95, "optB88-vdW": 1.05, "RPBE": 1.11, "range": "0.16 eV, 16% of their mean size (0.10 eV without RPBE)", "signs": "agree"}, "rates": {"about": "By transition-state theory, at kT/h over the highest in free energy of the top and the two sides, with no tunnelling, diffusion or count of equivalent paths. Where two fragments meet, a constant is per site, and is to be multiplied by both coverages. The adsorbate's atoms vibrate harmonically on a rigid slab, with imaginary modes and those under 50 cm⁻¹ raised to that, which understates the entropy of what is loosely bound.", "°C": [200, 300, 400], "forward": {"rev-vdW-DF2_zero_point_change_to_the_top_eV": -0.06, "rev-vdW-DF2_prefactor_over_the_top_at_300_°C_per_s": "5.8e+12", "log10_rate_constant_per_s": {"rev-vdW-DF2": [0.5, 2.6, 4.2], "r²SCAN+rVV10": [0.1, 2.3, 3.9], "optB88-vdW": [-0.2, 2.1, 3.7], "RPBE": [-1.2, 1.3, 3.0], "range": [1.7, 1.3, 1.2], "range_without_RPBE": [0.7, 0.5, 0.5]}}, "backward": {"rev-vdW-DF2_zero_point_change_to_the_top_eV": -0.05, "rev-vdW-DF2_prefactor_over_the_top_at_300_°C_per_s": "3.8e+12", "log10_rate_constant_per_s": {"rev-vdW-DF2": [10.6, 11.0, 11.3], "r²SCAN+rVV10": [9.9, 10.4, 10.7], "optB88-vdW": [10.7, 11.0, 11.3], "RPBE": [10.4, 10.8, 11.0], "range": [0.8, 0.6, 0.6], "range_without_RPBE": [0.8, 0.6, 0.6]}}}, "in_rev-vdW-DF2": {"apart": {"Mo(N(CH3)2)(NH2)*": "Mo to 4 Mo; N to 1 Mo (×2)", "Mo(NH2)*": "Mo to 5 Mo and 1 N; N to 1 Mo", "N(CH3)2*": "N to 2 Mo"}, "along_the_path": {"before": {"eV_against_the_top_on_the_structures_mesh": 0.0, "parting_Mo1–C7_Å": 2.62, "bonded": "Mo to 4 Mo; N to 2 Mo; N to 1 Mo"}, "top": {"eV_against_the_top_on_the_structures_mesh": 0.0, "parting_Mo1–C7_Å": 2.82, "bonded": "Mo to 4 Mo; N to 2 Mo; N to 1 Mo"}, "after": {"eV_against_the_top_on_the_structures_mesh": -0.1, "parting_Mo1–C7_Å": 3.58, "bonded": "Mo to 5 Mo; N to 2 Mo; N to 1 Mo"}}, "at_the_top": {"bonds_to_the_slab_Å": {"Mo1–Mo(s)": [2.39, 2.63, 2.85, 2.88], "N6–Mo(s)": [2.25, 2.3], "N11–Mo(s)": [2.16]}, "own_bonds_Å": {"C2–N6": 1.47, "N6–C7": 1.46, "Mo1–N11": 2.09}, "bader_charge_e": -0.65, "bader_charges_e": {"Mo1": 0.38, "C2": 0.31, "N6": -1.07, "C7": 0.26, "N11": -1.18}, "work_function_eV": {"clean": 4.15, "with_it": 3.33}, "d_band_centre_of_the_bonded_atoms_when_clean_eV": -0.31, "largest_move_of_a_slab_atom_Å": 0.25, "wavenumbers_cm-1": "11 101 111 119 137 163 190 236 238 262 290 375 379 481 494 587 674 704 904 999 1043 1096 1102 1165 1340 1371 1398 1413 1421 1426 1462 2610 2845 2865 2895 2909 2914 3305 3400", "structure_Å": "Mo1 0.00 0.00 1.46; C2 -3.15 -2.66 2.32; H3 -4.04 -2.77 1.66; H4 -3.17 -3.51 3.04; H5 -3.28 -1.72 2.89; N6 -1.91 -2.66 1.54; C7 -0.83 -2.48 2.51; H8 -0.83 -3.26 3.30; H9 -0.97 -1.50 3.07; H10 0.16 -2.50 2.04; N11 1.13 1.70 1.89; H12 0.72 2.55 2.29; H13 2.00 1.48 2.39; Mo(s) 1.39 1.85 -0.25; Mo(s) -1.64 -1.19 -0.21; Mo(s) -1.52 1.72 -0.23; Mo(s) 1.39 -1.03 -0.19; Mo(s) -1.65 -4.04 -0.21"}}, "doubts": ["Some of these results are doubtful; see the notes after them."], "notes_on_the_results": {"doubts": ["On a rigid slab the saddle has no imaginary mode, so its lowest one is left out of the rates."]}, "run_times": ["a search for a fragment's poses with the learned potential PET-MAD (121 atoms): 1,514 s on 16 vCPUs (Intel Xeon).", "a search for a step's saddles with the learned potential PET-MAD (121 atoms): 2,022 s on 16 vCPUs (Intel Xeon).", "rev-vdW-DF2 search for a saddle and its ends in our DFT code, with the learned potential PET-MAD choosing the steps, 2 runs (121 atoms): 688 to 1,747 s each on 16 vCPUs (AMD EPYC).", "rev-vdW-DF2 relaxation of a slab in our DFT code (108 atoms): 56 s on 16 vCPUs (AMD EPYC).", "rev-vdW-DF2 single point on a slab in our DFT code, with a search for lower electronic states, 3 runs (108 to 121 atoms): 31 to 1,729 s each on 16 vCPUs (AMD EPYC, Intel Xeon).", "r²SCAN+rVV10 single point on a slab in our DFT code, with a search for lower electronic states, 2 runs (108 to 121 atoms): 227 to 401 s each on 16 vCPUs (AMD EPYC).", "optB88-vdW single point on a slab in our DFT code, with a search for lower electronic states, 2 runs (108 to 121 atoms): 75 to 95 s each on 16 vCPUs (AMD EPYC, Intel Xeon).", "RPBE single point on a slab in our DFT code, with a search for lower electronic states, 2 runs (108 to 121 atoms): 69 to 122 s each on 16 vCPUs (AMD EPYC, Intel Xeon).", "searches for saddles and their ends with a learned potential, and not DFT (121 atoms): 34 s on one shared H100.", "rev-vdW-DF2 force constants of an adsorbate by finite differences in our DFT code, 3 runs (121 atoms): 640 to 2,151 s each on 16 vCPUs (Intel Xeon)."]}